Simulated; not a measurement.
{"formula": "Cu3NiSe4", "space_group": "I-42m", "property": "orbital make-up of the electronic states", "method": {"name": "r²SCAN, with Löwdin's projections of the states", "program": "our DFT code", "known_error": "In our tests on 61 crystals, our DFT code and VASP agreed within 0.05 eV on a centre and 1 point on a share nine times in ten, but another choice of orbitals often changes a share by 10 to 60% of itself, and typically moves a centre by 0.1 eV, or by 0.3 for an early metal's d and 0.7 for a metal's p."}, "notes": ["Our DFT code projects the states on free atoms' orbitals, made orthogonal by Löwdin's method, and our own script averages over energy, so counts and shares are approximate.", "A shell's centre is the mean energy of the middle 80% of its filled states, over all its element's atoms, and its marks are the means around their 10% and 90% points. Its count includes its share of the bonds, so a formally empty shell has one too.", "Energies are from the Fermi level, and states are counted down to −12 eV, or −17 for Se 4p. A shell may have gaps between its marks, so its centre is a mean and needn't be a level. Weight in a distant band can pull a mark far out, and the centre too.", "Densities of states are of both spins, and are converged to about 5%, except beside narrow peaks and in dips. Those at the Fermi level are averaged over about 0.1 eV, so beside a steep edge they take in its tail.", "The rest of the states lies in shells that aren't named, such as most elements' outer s, or in no orbital, as between the atoms. Most metals' empty p shells aren't projected on, so their neighbours' counts and shares take in part of that weight.", "These states are calculated without spin–orbit coupling, which would split Se 4p.", "The remaining notes are on the crystal's structure and ground state.", "A non-collinear magnetic order, of which none was calculated, may be lower.", "Without a U, r²SCAN can turn an insulating sulfide or selenide with moments into a metal, as r²SCAN did GaV₄S₈ in our tests, though most such metals had no gap in HSE06 either.", "r²SCAN can give a metal moments that are too large, or that the real one lacks, and can choose the wrong order."], "caution": "The crystal's structure or ground state is in some doubt; see the notes after the results.", "values": {"filled_shells": {"Cu 3d": {"electrons_per_atom": 9.6, "centre_eV": -2.58, "lower_mark_eV": -4.0, "upper_mark_eV": -1.2}, "Ni 3d": {"electrons_per_atom": 8.6, "centre_eV": -2.42, "lower_mark_eV": -4.3, "upper_mark_eV": -0.7}, "Se 4p": {"electrons_per_atom": 4.7, "centre_eV": -3.4, "lower_mark_eV": -5.2, "upper_mark_eV": -0.6}}, "states_at_the_fermi_level_per_eV_per_atom": 0.71, "mean_states_per_eV_per_atom_in_ranges_from_the_fermi_level": {"−1.5 to 0 eV": 0.95, "−0.3 to 0 eV": 0.81, "0 to 0.3 eV": 0.66, "0 to 1.5 eV": 0.42}, "shares_at_the_fermi_level_percent": {"Se 4p": 54, "Cu 3d": 24, "Ni 3d": 17, "the rest": 5}, "states_at_the_fermi_level_per_eV_per_atom_of_its_element": {"Cu 3d": 0.46, "Ni 3d": 0.97, "Se 4p": 0.77}}, "structure": {"cell": {"a": 5.421, "c": 10.849}, "sites": [["Cu", "2a", 0, 0, 0], ["Cu", "4d", 0, 0.5, 0.25], ["Ni", "2b", 0, 0, 0.5], ["Se", "8i", 0.2443, 0.2443, 0.3775]], "relaxed_in": "r²SCAN", "starting_structure": "a calculated one from the Open Quantum Materials Database"}, "ground_state": {"method": "r²SCAN", "program": "our DFT code", "energy_above_hull_meV_per_atom": 47, "magnetic_order": "antiferromagnetic", "kind_of_order_is_decided_in_this_method": false}, "notes_on_the_results": {"notes": ["Within 1.5 eV of the Fermi level the density of states, per eV and atom and averaged over about 0.1 eV, is highest (1.16) at −1.15 eV. It stays above half of that from −2.78 to +0.53 eV, which reaches beyond those 1.5 eV. Within 1.5 eV of the Fermi level it is lowest (0.041) at the upper end of that range.", "The remaining notes are on the crystal's structure and ground state.", "The magnetic order is undecided, since the lowest states are too close to rank with confidence.", "In its magnetic order, a distortion strains the crystal by up to 0.4% and shifts atoms by up to 0.03 Å, which is averaged out in the structure that is given."]}, "run_times": {"this_property": ["Our DFT code, r²SCAN single point with density of states (16 atoms, 180 k-points, 1,089-point k-mesh for the density of states, spin-polarised): 2.7 min on 16 vCPUs (AMD EPYC)."]}}